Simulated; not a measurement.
{"material": "amorphous SiO₂/largely crystalline HfO₂ with an oxide layer of 75% Al and 25% Sr", "family": "dipole layers between amorphous silica and largely crystalline hafnia", "design": {"dopant": "Al", "codopant": "Sr", "share": 25}, "added_cations_1e14_per_cm2": {"Al": 5.44, "Sr": 1.81}, "method": "Learned potentials made this structure. NEP89 quenched the two films, and PET-MAD relaxed them, and then, with every mass set to 25 u, melted the middle of the stack at 5000 K, held it at 3200 K for 4.5 ps, cooled it to 1400 K in 9 ps and then to 100 K, and relaxed it. r²SCAN at 500 eV (PAW, Γ point, dipole correction) then relaxed it for up to 12 steps, towards 0.12 eV/Å. Atoms tagged 0 stayed where the potentials put them, and those tagged 2 moved as one body. The undoped stacks' and crystalline oxides' values were calculated beforehand in the DFT code, with the same PAW files. A threshold shift is the vacuum step of a blank, which is the same stack with a layer of HfO₂, less this stack's.", "check_against_measurements": "This method missed its check: for six elements, differences between mean shifts were 0.32 V off, where 0.25 was allowed and predicting no change gives 0.44. That supports a large change's direction, and not its size. The other quantities are unchecked. Measured with Al alone, in other stacks: +40 mV for each 10¹⁴/cm² (Suarez-Segovia et al., IEEE Electron Device Letters), and +0.12 V for 0.56 nm of its oxide (Zheng et al., IEEE Transactions on Electron Devices, 2022). Measured with Sr alone, in other stacks: the most negative of five caps of unknown dose (Kirsch et al., Applied Physics Letters, 2008), whose shifts were 0.25 to 0.6 V in size (Sivasubramani et al., VLSI Symposium 2007).", "limits": "There is no silicon channel, gate metal or fixed charge, and the layer was put at the interface by hand. The potentials have no explicit long-range electrostatics. PET-MAD's energies favour large dipoles more than r²SCAN's do, so it probably exaggerates differences between layers. The slab's free faces can set its gap. The melt's height is fixed by an assumed volume for each oxide, which the added thickness mostly repeats.", "note": "This is one small glass. Its step scatters from glass to glass by 0.6 to 1.2 V, depending on the layer, so only the mean of many is a prediction. A state's shares are as the DFT code divides it among the atoms, and another division would give other shares.", "zero_of_the_shifts": "The blank only adds HfO₂ to HfO₂, which should shift nothing, yet its vacuum step lies 0.26 ± 0.05 V from that of the stack with no layer, for an unknown cause. So the zero of these shifts is unsure by about that much, and those from the blank were mostly more negative than the measured ones. This layer's mean shift is negative from the blank and positive from the stack with no layer, so the calculation doesn't show which way it moves a threshold.", "threshold_shift_of_all_cells_V": {"mean": -0.218, "standard_error": 0.081, "cells": 128, "mean_from_the_stack_with_no_layer": 0.046}, "r2SCAN": {"vacuum_step_hafnia_less_silica_eV": -1.276, "slab_gap_eV": 4.377, "highest_filled_state_shares": {"O": 0.95, "Si": 0.04, "Hf": 0.0, "Al": 0.0, "Sr": 0.01}, "lowest_empty_state_shares": {"O": 0.41, "Si": 0.0, "Hf": 0.58, "Al": 0.0, "Sr": 0.01}, "threshold_shift_V": -0.341, "largest_force_left_eV_per_angstrom": 0.12, "dopants": {"Al": {"effective_coordination_number": 4.11, "oxygen_bond_angstrom": 1.784, "share_of_its_oxygens_on_Si": 0.44, "share_of_its_oxygens_on_Hf": 0.39}, "Sr": {"effective_coordination_number": 5.44, "oxygen_bond_angstrom": 2.554, "share_of_its_oxygens_on_Si": 0.85, "share_of_its_oxygens_on_Hf": 0.15}}, "Si_O_Si_bridges": 42, "oxygens_on_one_Si": 11, "O_O_bonds": 0}, "structure_from_the_learned_potentials": {"cell_angstrom": [10.5, 10.5, 29.0], "elements": "O O O O Si O Si O O O O O Si O O Si Si Si O Si Si O O O Si O Si O O Si O O O Si O O O O O Si Si O O Si O O O O O Si Si O O O O O O Si Si O Si O O O Si Si O O Si O O Si O O Hf Hf O O O O O O O O O Hf Hf O Hf O Hf Hf Hf Hf O O Hf O Hf O O O O O O O O Hf Hf O Hf Hf Hf O O O Hf O O O O O O Hf O Hf O O O O O O Hf Hf O O O Hf O O O O Hf Hf O O Al Al Al Sr O O Al O Sr O O O O O Al Al O", "tags": "1011000011011110101110010000111011011111000100010111010000001110010100101121121211222112121112222122121112122222112222212112111112122121111222121111111111111111111", "positions_angstrom": [[4.022, 8.786, 9.841], [8.443, 6.073, 7.977], [4.461, 5.311, 13.434], [7.301, 9.128, 13.263], [9.724, 2.888, 8.459], [2.887, 0.908, 8.163], [4.263, 3.494, 7.131], [10.034, 6.24, 5.967], [0.914, 9.46, 10.124], [2.224, 0.008, 12.297], [4.219, 4.968, 6.464], [9.813, 6.725, 10.248], [3.541, 1.791, 9.378], [4.08, 6.622, 11.231], [0.809, 5.479, 12.082], [7.697, 0.242, 5.988], [2.574, 1.751, 12.306], [8.454, 5.959, 6.344], [6.283, 1.041, 13.82], [0.945, 7.691, 13.858], [3.895, 6.693, 12.873], [3.634, 6.554, 8.326], [2.22, 6.694, 6.161], [10.178, 0.485, 11.82], [1.938, 1.7, 7.077], [7.77, 4.581, 5.754], [6.352, 8.117, 6.248], [4.83, 7.526, 6.104], [7.875, 4.952, 10.445], [6.738, 0.002, 12.664], [9.041, 2.979, 11.97], [3.028, 2.708, 6.375], [8.922, 8.904, 9.196], [8.99, 5.563, 9.431], [8.655, 2.882, 7.271], [9.257, 1.848, 9.652], [4.726, 7.948, 13.5], [1.072, 8.918, 14.909], [2.648, 2.054, 10.701], [9.055, 1.52, 11.234], [7.491, 9.409, 8.631], [9.236, 10.458, 5.545], [0.541, 7.594, 8.062], [0.842, 9.892, 11.668], [6.641, 9.567, 5.516], [3.904, 3.24, 8.723], [10.012, 4.357, 9.093], [6.59, 9.573, 9.928], [6.643, 8.289, 7.831], [3.467, 7.238, 9.844], [7.873, 4.191, 11.91], [5.256, 10.106, 11.964], [7.672, 0.173, 7.622], [0.541, 8.299, 12.284], [0.144, 10.117, 7.83], [0.609, 8.67, 5.661], [5.844, 3.1, 6.96], [0.024, 8.908, 8.91], [0.727, 7.261, 6.462], [7.322, 1.73, 5.436], [0.671, 6.674, 11.129], [2.396, 7.056, 13.502], [1.89, 7.108, 10.19], [1.306, 0.767, 5.904], [0.179, 10.134, 6.199], [5.088, 9.909, 10.358], [0.671, 2.4, 7.877], [8.441, 5.168, 13.057], [3.73, 6.478, 6.728], [7.495, 7.1, 5.702], [4.802, 0.882, 9.775], [7.357, 3.101, 6.342], [7.578, 3.73, 17.711], [1.418, 2.368, 13.135], [7.406, 7.14, 23.136], [1.102, 3.735, 19.387], [6.813, 6.525, 14.654], [8.554, 1.89, 23.564], [4.975, 3.424, 17.978], [8.88, 3.642, 21.751], [10.234, 1.828, 19.808], [10.29, 8.949, 19.917], [3.303, 5.387, 23.561], [0.906, 3.638, 21.558], [0.867, 8.89, 23.516], [0.984, 0.132, 19.462], [9.119, 1.905, 17.906], [8.555, 8.888, 23.564], [6.387, 3.579, 19.401], [6.154, 3.642, 21.551], [3.534, 8.989, 18.368], [3.597, 1.863, 18.426], [0.938, 7.264, 19.391], [7.406, 3.64, 23.137], [3.309, 8.894, 23.56], [6.113, 8.892, 23.505], [4.745, 8.892, 22.03], [8.738, 4.965, 15.822], [9.997, 8.891, 22.042], [3.308, 1.891, 23.56], [7.516, 5.357, 19.67], [3.625, 3.64, 21.743], [5.035, 1.882, 19.955], [4.339, 5.501, 16.166], [6.208, 3.664, 14.893], [3.63, 7.141, 21.751], [2.237, 1.938, 19.845], [4.745, 1.892, 22.03], [7.409, 0.139, 23.137], [0.864, 1.892, 23.518], [9.997, 1.892, 22.043], [2.159, 3.639, 23.141], [6.25, 0.072, 19.44], [2.463, 3.483, 17.809], [8.878, 7.144, 21.746], [6.109, 5.391, 23.508], [2.159, 7.14, 23.141], [6.156, 7.139, 21.549], [0.908, 7.143, 21.557], [5.009, 5.27, 19.793], [3.629, 0.143, 21.744], [2.387, 0.246, 17.891], [8.696, 8.507, 15.985], [2.164, 0.14, 23.142], [1.795, 8.103, 17.6], [6.165, 7.045, 19.355], [5.894, 8.886, 15.84], [10.149, 3.682, 17.973], [7.507, 1.644, 19.124], [0.861, 5.395, 23.509], [4.483, 7.18, 18.206], [8.551, 5.393, 23.56], [4.742, 5.39, 22.033], [3.817, 5.141, 17.975], [6.113, 1.893, 23.504], [7.212, 6.717, 17.604], [10.219, 5.445, 19.863], [8.847, 5.433, 18.12], [5.05, 8.884, 19.962], [8.882, 0.14, 21.751], [0.907, 0.14, 21.561], [6.156, 0.14, 21.551], [10.493, 8.803, 16.682], [9.993, 5.394, 22.036], [10.046, 7.086, 17.824], [3.998, 1.966, 13.079], [7.215, 8.383, 16.9], [5.437, 5.304, 14.873], [8.558, 6.146, 14.527], [0.152, 4.054, 13.834], [4.85, 0.163, 18.012], [2.165, 5.579, 19.19], [7.667, 3.524, 15.933], [7.675, 0.771, 11.587], [3.914, 10.145, 14.29], [6.454, 3.504, 12.154], [10.254, 6.738, 14.375], [10.189, 0.094, 17.687], [7.183, 9.036, 18.568], [8.637, 2.087, 15.999], [5.638, 2.644, 13.423], [6.283, 8.162, 14.299], [2.339, 8.945, 19.905]]}, "structure_after_r2SCAN": {"cell_angstrom": [10.5, 10.5, 29.0], "elements": "O O O O Si O Si O O O O O Si O O Si Si Si O Si Si O O O Si O Si O O Si O O O Si O O O O O Si Si O O Si O O O O O Si Si O O O O O O Si Si O Si O O O Si Si O O Si O O Si O O Hf Hf O O O O O O O O O Hf Hf O Hf O Hf Hf Hf Hf O O Hf O Hf O O O O O O O O Hf Hf O Hf Hf Hf O O O Hf O O O O O O Hf O Hf O O O O O O Hf Hf O O O Hf O O O O Hf Hf O O Al Al Al Sr O O Al O Sr O O O O O Al Al O", "tags": "1011000011011110101110010000111011011111000100010111010000001110010100101121121211222112121112222122121112122222112222212112111112122121111222121111111111111111111", "positions_angstrom": [[4.024, 8.766, 9.882], [8.443, 6.073, 7.977], [4.471, 5.152, 13.28], [7.404, 9.017, 13.147], [9.724, 2.888, 8.459], [2.887, 0.908, 8.163], [4.263, 3.494, 7.131], [10.034, 6.24, 5.967], [0.925, 9.438, 10.118], [2.271, -0.058, 12.263], [4.219, 4.968, 6.464], [9.835, 6.727, 10.234], [3.533, 1.789, 9.381], [4.126, 6.451, 11.083], [0.828, 5.561, 12.148], [7.697, 0.242, 5.988], [2.62, 1.683, 12.3], [8.454, 5.959, 6.344], [6.372, 0.928, 13.793], [1.062, 7.531, 13.768], [3.986, 6.553, 12.713], [3.634, 6.554, 8.326], [2.22, 6.694, 6.161], [10.23, 0.467, 11.817], [1.938, 1.7, 7.077], [7.77, 4.581, 5.754], [6.352, 8.117, 6.248], [4.83, 7.526, 6.104], [7.912, 4.964, 10.473], [6.83, -0.084, 12.622], [9.131, 2.975, 11.97], [3.028, 2.708, 6.375], [8.921, 8.902, 9.198], [8.998, 5.568, 9.431], [8.655, 2.882, 7.271], [9.282, 1.842, 9.649], [4.877, 7.803, 13.221], [1.112, 8.807, 14.777], [2.628, 2.035, 10.698], [9.111, 1.515, 11.232], [7.491, 9.409, 8.631], [9.236, 10.458, 5.545], [0.541, 7.594, 8.062], [0.871, 9.855, 11.664], [6.641, 9.567, 5.516], [3.904, 3.24, 8.723], [10.012, 4.357, 9.093], [6.592, 9.582, 9.917], [6.643, 8.289, 7.831], [3.475, 7.216, 9.817], [7.962, 4.201, 11.94], [5.32, 10.066, 11.958], [7.672, 0.173, 7.622], [0.561, 8.224, 12.243], [0.144, 10.117, 7.83], [0.609, 8.67, 5.661], [5.844, 3.1, 6.96], [0.024, 8.908, 8.91], [0.727, 7.261, 6.462], [7.322, 1.73, 5.436], [0.682, 6.703, 11.126], [2.554, 7.05, 13.402], [1.907, 7.105, 10.188], [1.306, 0.767, 5.904], [0.179, 10.134, 6.199], [5.093, 9.898, 10.362], [0.671, 2.4, 7.877], [8.544, 5.191, 13.076], [3.73, 6.478, 6.728], [7.495, 7.1, 5.702], [4.785, 0.875, 9.8], [7.357, 3.101, 6.342], [7.492, 3.366, 17.51], [1.5, 2.3, 13.174], [7.293, 6.734, 22.907], [0.994, 3.332, 19.168], [6.746, 6.297, 14.57], [8.441, 1.484, 23.335], [4.858, 3.037, 17.751], [8.767, 3.236, 21.522], [10.113, 1.402, 19.553], [10.169, 8.547, 19.699], [3.19, 4.98, 23.332], [0.793, 3.231, 21.329], [0.754, 8.484, 23.287], [0.839, -0.287, 19.228], [9.019, 1.498, 17.649], [8.442, 8.482, 23.335], [6.273, 3.178, 19.169], [6.042, 3.236, 21.322], [3.416, 8.599, 18.15], [3.471, 1.47, 18.223], [0.819, 6.862, 19.178], [7.293, 3.234, 22.908], [3.196, 8.488, 23.331], [6.0, 8.486, 23.276], [4.632, 8.486, 21.802], [8.738, 4.739, 15.742], [9.884, 8.485, 21.813], [3.196, 1.485, 23.331], [7.385, 4.954, 19.498], [3.512, 3.234, 21.514], [4.927, 1.48, 19.724], [4.166, 5.157, 15.948], [6.182, 3.484, 14.808], [3.517, 6.735, 21.522], [2.12, 1.543, 19.638], [4.632, 1.486, 21.801], [7.296, -0.267, 22.908], [0.752, 1.486, 23.29], [9.884, 1.485, 21.814], [2.046, 3.233, 22.912], [6.14, -0.322, 19.194], [2.342, 3.084, 17.598], [8.765, 6.737, 21.516], [5.996, 4.985, 23.279], [2.046, 6.734, 22.912], [6.043, 6.733, 21.32], [0.795, 6.737, 21.328], [4.88, 4.876, 19.56], [3.516, -0.263, 21.515], [2.25, -0.144, 17.692], [8.571, 7.816, 15.648], [2.051, -0.266, 22.913], [1.651, 7.72, 17.363], [6.016, 6.631, 19.152], [5.898, 8.657, 15.622], [10.045, 3.28, 17.778], [7.384, 1.248, 18.848], [0.748, 4.989, 23.28], [4.347, 6.794, 17.982], [8.438, 4.987, 23.331], [4.63, 4.984, 21.804], [3.686, 4.743, 17.75], [6.0, 1.487, 23.275], [7.07, 6.32, 17.435], [10.113, 5.044, 19.657], [8.749, 5.044, 17.972], [4.95, 8.489, 19.721], [8.769, -0.266, 21.522], [0.794, -0.267, 21.332], [6.044, -0.266, 21.322], [10.431, 8.344, 16.405], [9.88, 4.988, 21.807], [9.917, 6.704, 17.642], [4.076, 1.851, 13.005], [7.106, 7.948, 16.683], [5.392, 5.102, 14.75], [8.591, 6.141, 14.643], [0.213, 4.006, 13.841], [4.719, -0.228, 17.779], [2.041, 5.187, 18.96], [7.678, 3.279, 15.741], [7.74, 0.742, 11.566], [4.027, 9.951, 14.201], [6.571, 3.446, 12.153], [10.463, 6.59, 14.506], [10.03, -0.376, 17.407], [7.113, 8.696, 18.293], [8.628, 1.827, 15.752], [5.706, 2.505, 13.332], [6.376, 7.955, 14.085], [2.222, 8.524, 19.676]]}, "run_times": ["melt and quench of 2 cells with the learned potential PET-MAD, 64 runs (163 atoms): 3,071 to 5,896 s each on 4 vCPUs (AMD EPYC, Intel Xeon).", "r²SCAN relaxation, 128 runs (163 atoms): 116 to 960 s each on 16 vCPUs (AMD EPYC, Intel Xeon).", "HSE06 single point, 4 runs (163 atoms): 497 to 855 s each on 16 vCPUs (AMD EPYC, Intel Xeon)."]}